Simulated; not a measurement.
{"material": "amorphous Al₉₃Ti₇ oxide", "family": "amorphous high-κ oxides", "design": {"base": "Al", "second": "Ti", "second_percent": 7, "third": null, "third_percent": 0, "fourth": null, "fourth_percent": 0, "nitrogen": 0}, "nominal_atomic_percent": {"Al": 36.69, "O": 60.55, "Ti": 2.76}, "method": "One cell of this glass, which learned potentials quenched from the melt and DFT then relaxed. One cell's values scatter about the glass's. Springs kept the hot anions from pairing. So fast a quench leaves more disorder than a real glass has, and the composition may really crystallise or unmix. VASP then calculated the cells in r²SCAN+rVV10 at one k-point, without spin. A cell counts as relaxed if no force is over 0.15 eV/Å. A learned potential proposes how the ions follow a strain or a field, and directions in which it slides are pinned. That can leave one cell's modulus a fifth too high. The moduli are Voigt's averages, an upper bound. Neighbours are counted within 1.32 times the cation's usual distance to its three nearest anions, and their means are over the cations. The mean bond length averages each kind of bond's median. The formation energy is from the elements' crystals and molecules, whose runs had their own cutoff and k-meshes, with no correction. The electrons' responses are plain r²SCAN's. The spectrum is of independent electrons on a finer mesh, with the empty bands raised by HSE06's shift. Tauc's line is fitted where α is 30,000 to 100,000 per cm, and no gap is given where it ends well below the cells' lowest transitions. The index is at 633 nm, from ε∞ in a finite field, with that spectrum's dispersion.", "check_against_measurements": {"summary": "Against measurements on dense films and bulk glasses of oxides and oxynitrides, this method's mean error, and its root-mean-square error in a change, were: density 1% low and 5% (45 cases); Young's modulus 18% low and 21% (29 cases); index 1% high and 3% (34 cases); dielectric constant κ 3% low and 37% (76 cases); Tauc gap 13% low and 23% (31 cases, and 1 with no value). Over amorphous materials of all sorts, they were 1% high and 2% for 50 bond lengths, and 1% high and 13% for 53 coordination numbers. No formation energy or thermal conductivity was compared.", "properties": {"density": {"bar": "met", "least_change_taken_as_resolved": "12%"}, "Young's modulus": {"bar": "missed, with an error in a change of 21% (23% among films), against a bar of 11% and 64% for predicting no change", "least_change_taken_as_resolved": "26%"}, "refractive index": {"bar": "missed, with an error in a change of 4.1% among films, against a bar of 3.5% and 19% for predicting no change", "least_change_taken_as_resolved": "7%"}, "dielectric constant κ": {"bar": "missed, with an error in a change of 37% (45% among films), against a bar of 15% and 90% for predicting no change", "least_change_taken_as_resolved": "57%"}, "Tauc gap": {"bar": "missed, with an error in a change of 23%, against a bar of 9% and 39% for predicting no change", "least_change_taken_as_resolved": "26%"}, "mean bond length": {"bar": "missed, with an error in a change of 2.7% among films, against a bar of 2% and 22% for predicting no change", "least_change_taken_as_resolved": "4%"}, "mean coordination number": {"bar": "missed, with an error in a change of 13% (15% among films), against a bar of 10% and 69% for predicting no change", "least_change_taken_as_resolved": "17%"}}}, "atoms_in_the_cell": {"Al": 36, "O": 60, "Ti": 3}, "density_g_per_cm3": 3.289, "youngs_modulus_gpa": 160.786, "mean_coordination": 4.744, "mean_bond_length_angstrom": 1.829, "formation_energy_ev_per_atom": -3.223, "bulk_modulus_gpa": 113.399, "shear_modulus_gpa": 63.618, "failures": [], "structure_from_the_learned_potential": {"cubic_cell_side_angstrom": 10.168, "positions_angstrom": {"Al": [[1.549, 0.531, 1.057], [6.742, 6.842, 2.19], [1.139, 0.41, 8.524], [8.92, 3.769, 1.781], [0.913, 4.181, 9.233], [6.268, 0.487, 4.995], [8.572, 0.908, 3.337], [2.697, 8.798, 6.594], [3.954, 2.688, 5.37], [6.897, 2.884, 7.258], [1.884, 3.543, 1.48], [3.907, 0.484, 8.803], [6.502, 5.411, 9.764], [5.78, 4.677, 4.788], [4.257, 3.642, 7.982], [4.995, 6.577, 7.395], [0.885, 2.339, 3.748], [0.798, 7.019, 8.267], [6.158, 9.283, 0.106], [8.014, 8.458, 4.918], [3.324, 5.581, 10.155], [1.55, 4.057, 6.18], [6.075, 2.488, 10.164], [3.176, 0.482, 4.208], [0.367, 9.836, 5.255], [8.314, 0.366, 6.907], [4.78, 4.487, 2.245], [5.475, 1.244, 2.234], [1.47, 7.793, 0.499], [9.109, 9.273, 0.692], [9.221, 5.063, 7.335], [9.517, 6.839, 2.654], [4.975, 7.6, 4.937], [7.835, 7.77, 8.278], [0.727, 6.803, 5.232], [2.118, 5.392, 3.466]], "O": [[0.693, 2.302, 8.638], [0.897, 4.943, 7.568], [1.998, 9.112, 1.688], [6.074, 0.778, 0.642], [8.411, 9.951, 2.061], [9.514, 5.695, 5.577], [6.188, 8.831, 4.754], [5.15, 2.868, 1.567], [1.411, 6.118, 9.724], [4.738, 2.079, 8.808], [3.236, 7.299, 0.659], [8.109, 3.955, 6.577], [7.785, 8.771, 6.869], [10.134, 0.476, 0.089], [8.296, 0.092, 4.971], [3.051, 5.001, 1.979], [1.215, 3.978, 3.112], [4.567, 0.974, 5.209], [6.365, 3.827, 8.869], [1.043, 8.603, 9.101], [7.82, 2.87, 0.703], [8.993, 5.149, 2.857], [7.977, 7.483, 3.342], [5.361, 3.54, 6.438], [7.532, 6.069, 0.826], [2.963, 3.227, 6.806], [2.511, 0.699, 9.826], [10.148, 0.187, 6.979], [2.584, 3.895, 9.939], [1.495, 7.517, 6.733], [5.027, 5.243, 0.548], [5.703, 8.231, 1.518], [6.436, 6.667, 8.438], [2.701, 0.08, 7.528], [0.243, 0.669, 3.847], [8.063, 1.574, 8.365], [6.685, 1.221, 3.452], [9.809, 8.239, 5.033], [9.165, 4.171, 8.912], [4.391, 3.851, 4.044], [9.213, 6.716, 8.097], [9.943, 7.748, 1.175], [2.482, 2.033, 4.53], [0.264, 3.139, 5.363], [4.946, 9.287, 9.058], [0.222, 3.67, 0.749], [6.832, 1.305, 6.439], [5.63, 6.152, 5.754], [0.972, 6.748, 3.398], [4.001, 5.443, 8.311], [2.114, 5.458, 5.218], [4.113, 0.142, 2.698], [1.791, 1.882, 2.058], [4.211, 7.944, 6.542], [2.172, 9.448, 5.033], [7.182, 3.8, 4.312], [5.76, 5.723, 3.143], [7.803, 8.839, 9.696], [9.168, 2.626, 3.145], [3.817, 7.585, 3.602]], "Ti": [[3.822, 8.439, 2.039], [9.207, 2.395, 9.483], [8.878, 4.121, 4.635]]}}, "structure_relaxed_by_dft": {"cubic_cell_side_angstrom": 10.157, "positions_angstrom": {"Al": [[1.555, 0.527, 1.06], [6.737, 6.831, 2.183], [1.142, 0.403, 8.511], [8.904, 3.782, 1.777], [0.909, 4.181, 9.228], [6.265, 0.496, 4.994], [8.558, 0.915, 3.33], [2.69, 8.789, 6.582], [3.945, 2.692, 5.366], [6.874, 2.89, 7.254], [1.892, 3.538, 1.481], [3.904, 0.479, 8.791], [6.503, 5.396, 9.752], [5.767, 4.678, 4.788], [4.237, 3.633, 7.984], [4.987, 6.574, 7.391], [0.881, 2.342, 3.74], [0.798, 7.0, 8.254], [6.157, 9.273, 0.105], [8.004, 8.455, 4.911], [3.328, 5.569, 10.143], [1.542, 4.041, 6.178], [6.073, 2.481, 10.153], [3.165, 0.485, 4.196], [0.357, 9.832, 5.243], [8.302, 0.367, 6.911], [4.775, 4.483, 2.241], [5.469, 1.245, 2.236], [1.469, 7.777, 0.499], [9.097, 9.262, 0.692], [9.206, 5.055, 7.327], [9.515, 6.844, 2.667], [4.975, 7.597, 4.93], [7.825, 7.756, 8.267], [0.731, 6.798, 5.222], [2.134, 5.386, 3.467]], "O": [[0.694, 2.297, 8.625], [0.889, 4.939, 7.559], [1.998, 9.098, 1.685], [6.066, 0.775, 0.643], [8.395, 9.948, 2.053], [9.505, 5.687, 5.572], [6.182, 8.836, 4.75], [5.146, 2.865, 1.571], [1.405, 6.103, 9.717], [4.734, 2.073, 8.799], [3.233, 7.286, 0.654], [8.087, 3.956, 6.57], [7.778, 8.759, 6.858], [10.132, 0.469, 0.089], [8.293, 0.103, 4.971], [3.048, 4.996, 1.964], [1.217, 3.978, 3.108], [4.563, 0.984, 5.188], [6.361, 3.817, 8.857], [1.051, 8.589, 9.087], [7.808, 2.878, 0.7], [8.994, 5.153, 2.865], [7.964, 7.477, 3.341], [5.345, 3.542, 6.428], [7.535, 6.05, 0.825], [2.95, 3.213, 6.807], [2.513, 0.698, 9.815], [10.135, 0.185, 6.973], [2.583, 3.884, 9.923], [1.487, 7.51, 6.721], [5.03, 5.237, 0.546], [5.701, 8.215, 1.514], [6.431, 6.65, 8.43], [2.7, 0.083, 7.514], [0.239, 0.671, 3.83], [8.056, 1.547, 8.381], [6.683, 1.226, 3.449], [9.799, 8.231, 5.013], [9.157, 4.159, 8.903], [4.365, 3.868, 4.043], [9.202, 6.704, 8.088], [9.933, 7.744, 1.182], [2.47, 2.035, 4.534], [0.247, 3.133, 5.36], [4.935, 9.263, 9.053], [0.225, 3.661, 0.753], [6.819, 1.308, 6.447], [5.637, 6.153, 5.753], [0.986, 6.741, 3.392], [3.993, 5.435, 8.304], [2.101, 5.442, 5.219], [4.108, 0.139, 2.69], [1.799, 1.878, 2.057], [4.199, 7.932, 6.528], [2.163, 9.44, 5.023], [7.165, 3.797, 4.294], [5.76, 5.713, 3.136], [7.798, 8.829, 9.683], [9.157, 2.629, 3.134], [3.812, 7.565, 3.595]], "Ti": [[3.822, 8.424, 2.029], [9.207, 2.384, 9.48], [8.859, 4.12, 4.628]]}}, "run_times": ["melt and quench on the learned potential PET-MAD-S 1.6 (with VASP's single points, to correct its pressure), 6 runs (99 to 101 atoms): 6,086 to 7,082 s each on 4 vCPUs (AMD EPYC, Intel Xeon).", "r²SCAN+rVV10 relaxation in VASP, 6 runs (99 to 101 atoms): 290 to 433 s each on 16 vCPUs (AMD EPYC, Intel Xeon).", "r²SCAN response to a field in VASP, 4 runs (99 to 101 atoms): 548 to 1,155 s each on 16 vCPUs (AMD EPYC, Intel Xeon).", "r²SCAN+rVV10 force constants in VASP, 4 runs (99 to 101 atoms): 338 to 1,841 s each on 16 vCPUs (AMD EPYC, Intel Xeon).", "r²SCAN+rVV10 elastic constants in VASP, 6 runs (99 to 101 atoms): 629 to 1,058 s each on 16 vCPUs (AMD EPYC, Intel Xeon).", "HSE06 levels in VASP, 4 runs (99 to 101 atoms): 88 to 131 s each on 16 vCPUs (AMD EPYC, Intel Xeon).", "r²SCAN optical spectrum in VASP, 4 runs (99 to 101 atoms): 321 to 488 s each on 16 vCPUs (AMD EPYC, Intel Xeon)."]}